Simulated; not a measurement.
{"formula": "YbRh2Ge2", "space_group": "I4/mmm", "property": "band gap", "method": {"name": "HSE06, without phonons or spin–orbit coupling", "program": "dft", "known_error": "In our tests HSE06 closed several narrow gaps, of up to 0.3 eV, and an optical one of 0.75 eV. A zero can also be false where the real crystal has a lower symmetry."}, "notes": ["The remaining notes are on the crystal's structure and ground state.", "r²SCAN binds trivalent Yb too weakly, by about 0.6 eV for each Yb atom beyond its usual error, and divalent YbCl₂ by 0.4, in our tests against measurement. It also puts Yb's filled 4f levels too high, which narrows the gap of a compound of divalent Yb or closes it."], "caution": "The crystal's structure or ground state is in some doubt; see the notes after the results.", "structure": {"cell": {"a": 4.118, "c": 10.319}, "sites": [["Yb", "2a", 0, 0, 0], ["Rh", "4d", 0, 0.5, 0.25], ["Ge", "4e", 0, 0, 0.3761]], "relaxed_in": "r²SCAN", "starting_structure": "a calculated one from the Materials Project"}, "values": {"band_gap_eV": 0.0, "band_gap_with_spin_orbit_eV": null}, "ground_state": {"method": "r²SCAN", "program": "dft", "energy_above_hull_meV_per_atom": 0, "band_gap_eV": 0.0, "band_gap_with_spin_orbit_eV": 0.0, "magnetic_order": "none"}, "notes_on_the_results": {"notes": ["HSE06 with spin–orbit coupling wasn't run, since so plain a metal would have no gap with it either.", "The remaining notes are on the crystal's structure and ground state.", "Spin–orbit coupling takes the ground state's density of states at the Fermi level from 0.49 to 1.03 per eV per atom. So large a change may come from a sharp peak, and is then unreliable."]}, "run_times": {"this_property": ["HSE06 single point with band energies (5 atoms, 243 k-points, bands at 10 k-points): 2.0 min on 16 vCPUs (AMD EPYC)."]}}